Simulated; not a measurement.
{"material": "amorphous B₀.₈Ca₀.₂O₁.₄ on 4H-SiC", "family": "amorphous insulators on GaN and silicon carbide", "design": {"channel": "4H-SiC", "host": "B", "guest": "Ca", "share": 0.2, "nitrogen": 0}, "what": "one periodic stack of amorphous B₀.₈Ca₀.₂O₁.₄ and 4H-SiC(0001), with two interfaces", "formula": "Ca10B40C120H24O82Si120", "method": "Quenched from the melt with the learned potential PET-MAD, and partly relaxed in r²SCAN with the channel's inner planes held. The barriers use this stack's line-up, HSE06 edges for the channel, and dielectric-dependent PBE0 edges for the vibrating glass. The channel is two mirrored halves, whose backs are capped with hydrogen and face each other across a gap.", "check_against_measurements": {"summary": "Barriers for holes were compared with 18 photoemission values from three groups, mostly of simple oxides on GaN. A change of insulator within one group's values was 0.63 eV off, against 1.03 eV for predicting no change, but among the metal oxides alone it was hardly better than predicting no change. Barriers for electrons failed the same check (1.6 eV off, no better than no change), and oxynitrides, the interface's own dipole and the other properties are unchecked.", "properties": {"barrier for holes": {"bar": "missed, with an error in a change of 0.63 eV, where 0.5 was allowed and predicting no change gives 1.03", "least_change_taken_as_resolved": "0.65 eV"}}, "failed": {"barrier for electrons": "an error in a change of 1.63 eV, against a bar of 0.50 and 1.60 for predicting no change"}}, "known_limit": "Against 12 measured cases on GaN and SiC, ten of this method's conduction edges were within about 0.8 eV, as often high as low. MgO's was about 3 eV too low, and that of an oxide of Al and Ti 1.5 eV too high. So a change in the barrier for electrons between insulators was no better than predicting none.", "caveats": ["By our own rule, a cell is partly crystallised if its cations' strongest Bragg peak is over half a perfect crystal's. Glassy ones have 0.15 to 0.4 of it, and some lie between.", "The hybrid's gaps of these glasses can miss those of real films by about 2 eV either way. Silica's is 9.9 eV against a measured 8.9 (Afanas'ev and Stesmans, 2000), and MgO's barriers on GaN are 2.3 eV for holes and 0.1 for electrons, against a measured 1.2 and 2.8 (Supardan and colleagues, 2019)."], "quench_ps": 13.8, "partly_crystallised": false, "strongest_bragg_peak_of_the_cations": 0.167, "barriers_ev": {"electrons": 3.133, "holes": 2.355}, "r2scan_gap_at_one_k_point_ev": 2.045, "largest_force_left_ev_angstrom": 0.323, "structure_from_learned_potential": {"lattice_angstrom": [[9.228, 5.328, 0.0], [-9.228, 5.328, 0.0], [0.0, 0.0, 46.791]], "sites_fractional": [["Si", 0.0011, 0.5013, 0.5843], ["Si", 0.1693, 0.8346, 0.5842], ["Si", 0.9974, 0.9915, 0.5864], ["Si", 0.1681, 0.3319, 0.5872], ["Si", 0.325, 0.6617, 0.5862], ["Si", 0.3335, 0.1674, 0.5826], ["Si", 0.5026, 0.4986, 0.5841], ["Si", 0.6599, 0.8295, 0.5852], ["Si", 0.4998, 0.0081, 0.5843], ["Si", 0.6645, 0.3381, 0.586], ["Si", 0.8343, 0.673, 0.5859], ["Si", 0.8367, 0.1675, 0.5874], ["C", 0.1661, 0.6671, 0.5712], ["C", 0.3329, 0.0009, 0.5704], ["C", 0.1631, 0.1634, 0.5729], ["C", 0.3348, 0.5004, 0.573], ["C", 0.4938, 0.8343, 0.5735], ["C", 0.5003, 0.3335, 0.5706], ["C", 0.6661, 0.6669, 0.5715], ["C", 0.8315, 0.9971, 0.5733], ["C", 0.6704, 0.1721, 0.5732], ["C", 0.8327, 0.5026, 0.5735], ["C", 0.0019, 0.8321, 0.5716], ["C", 0.0019, 0.3337, 0.5726], ["Si", 0.1668, 0.6668, 0.5313], ["Si", 0.3331, 0.9998, 0.5309], ["Si", 0.1651, 0.1659, 0.5321], ["Si", 0.3333, 0.5001, 0.5321], ["Si", 0.4983, 0.8333, 0.5322], ["Si", 0.5004, 0.3334, 0.5309], ["Si", 0.6668, 0.6669, 0.5315], ["Si", 0.8332, 0.9996, 0.5325], ["Si", 0.6678, 0.1682, 0.5322], ["Si", 0.833, 0.5004, 0.5322], ["Si", 0.0002, 0.8332, 0.5316], ["Si", 0.0004, 0.333, 0.5322], ["C", 0.1667, 0.5, 0.5185], ["C", 0.3333, 0.8333, 0.5185], ["C", 0.1667, 1.0, 0.5185], ["C", 0.3333, 0.3333, 0.5185], ["C", 0.5, 0.6667, 0.5185], ["C", 0.5, 0.1667, 0.5185], ["C", 0.6667, 0.5, 0.5185], ["C", 0.8333, 0.8333, 0.5185], ["C", 0.6667, 1.0, 0.5185], ["C", 0.8333, 0.3333, 0.5185], ["C", 0.0, 0.6667, 0.5185], ["C", 0.0, 0.1667, 0.5185], ["Si", 0.1667, 0.5, 0.4781], ["Si", 0.3333, 0.8333, 0.4781], ["Si", 0.1667, 1.0, 0.4781], ["Si", 0.3333, 0.3333, 0.4781], ["Si", 0.5, 0.6667, 0.4781], ["Si", 0.5, 0.1667, 0.4781], ["Si", 0.6667, 0.5, 0.4781], ["Si", 0.8333, 0.8333, 0.4781], ["Si", 0.6667, 1.0, 0.4781], ["Si", 0.8333, 0.3333, 0.4781], ["Si", 0.0, 0.6667, 0.4781], ["Si", 0.0, 0.1667, 0.4781], ["C", 0.1667, 0.6667, 0.4646], ["C", 0.3333, 0.0, 0.4646], ["C", 0.1667, 0.1667, 0.4646], ["C", 0.3333, 0.5, 0.4646], ["C", 0.5, 0.8333, 0.4646], ["C", 0.5, 0.3333, 0.4646], ["C", 0.6667, 0.6667, 0.4646], ["C", 0.8333, 0.0, 0.4646], ["C", 0.6667, 0.1667, 0.4646], ["C", 0.8333, 0.5, 0.4646], ["C", 0.0, 0.8333, 0.4646], ["C", 0.0, 0.3333, 0.4646], ["Si", 0.1667, 0.6667, 0.4242], ["Si", 0.3333, 0.0, 0.4242], ["Si", 0.1667, 0.1667, 0.4242], ["Si", 0.3333, 0.5, 0.4242], ["Si", 0.5, 0.8333, 0.4242], ["Si", 0.5, 0.3333, 0.4242], ["Si", 0.6667, 0.6667, 0.4242], ["Si", 0.8333, 0.0, 0.4242], ["Si", 0.6667, 0.1667, 0.4242], ["Si", 0.8333, 0.5, 0.4242], ["Si", 0.0, 0.8333, 0.4242], ["Si", 0.0, 0.3333, 0.4242], ["C", 1.0, 0.5, 0.4109], ["C", 0.1667, 0.8333, 0.4109], ["C", 0.0, 0.0, 0.4109], ["C", 0.1667, 0.3333, 0.4109], ["C", 0.3333, 0.6667, 0.4109], ["C", 0.3333, 0.1667, 0.4109], ["C", 0.5, 0.5, 0.4109], ["C", 0.6667, 0.8333, 0.4109], ["C", 0.5, 1.0, 0.4109], ["C", 0.6667, 0.3333, 0.4109], ["C", 0.8333, 0.6667, 0.4109], ["C", 0.8333, 0.1667, 0.4109], ["Si", 1.0, 0.5, 0.3704], ["Si", 0.1667, 0.8333, 0.3704], ["Si", 0.0, 0.0, 0.3704], ["Si", 0.1667, 0.3333, 0.3704], ["Si", 0.3333, 0.6667, 0.3704], ["Si", 0.3333, 0.1667, 0.3704], ["Si", 0.5, 0.5, 0.3704], ["Si", 0.6667, 0.8333, 0.3704], ["Si", 0.5, 1.0, 0.3704], ["Si", 0.6667, 0.3333, 0.3704], ["Si", 0.8333, 0.6667, 0.3704], ["Si", 0.8333, 0.1667, 0.3704], ["C", 0.1667, 0.6667, 0.357], ["C", 0.3333, 0.0, 0.357], ["C", 0.1667, 0.1667, 0.357], ["C", 0.3333, 0.5, 0.357], ["C", 0.5, 0.8333, 0.357], ["C", 0.5, 0.3333, 0.357], ["C", 0.6667, 0.6667, 0.357], ["C", 0.8333, 0.0, 0.357], ["C", 0.6667, 0.1667, 0.357], ["C", 0.8333, 0.5, 0.357], ["C", 0.0, 0.8333, 0.357], ["C", 0.0, 0.3333, 0.357], ["H", 0.1667, 0.6667, 0.3341], ["H", 0.3333, 0.0, 0.3341], ["H", 0.1667, 0.1667, 0.3341], ["H", 0.3333, 0.5, 0.3341], ["H", 0.5, 0.8333, 0.3341], ["H", 0.5, 0.3333, 0.3341], ["H", 0.6667, 0.6667, 0.3341], ["H", 0.8333, 0.0, 0.3341], ["H", 0.6667, 0.1667, 0.3341], ["H", 0.8333, 0.5, 0.3341], ["H", 0.0, 0.8333, 0.3341], ["H", 0.0, 0.3333, 0.3341], ["Si", 0.9944, 0.5064, 0.9983], ["Si", 0.1639, 0.8393, 0.9993], ["Si", 0.001, 0.9982, 0.9993], ["Si", 0.1725, 0.3421, 0.9993], ["Si", 0.3376, 0.6757, 0.0001], ["Si", 0.3393, 0.1714, 0.9971], ["Si", 0.4955, 0.5033, 0.0], ["Si", 0.6603, 0.8352, 0.0002], ["Si", 0.4993, 0.9959, 0.0011], ["Si", 0.6671, 0.3288, 0.0026], ["Si", 0.8313, 0.6651, 0.0015], ["Si", 0.8299, 0.1678, 0.9996], ["C", 0.1649, 0.6703, 0.0115], ["C", 0.3335, 0.0036, 0.0123], ["C", 0.1692, 0.1698, 0.0111], ["C", 0.3332, 0.5056, 0.0143], ["C", 0.4994, 0.8343, 0.0161], ["C", 0.501, 0.3366, 0.0124], ["C", 0.6651, 0.6686, 0.0125], ["C", 0.8344, 0.0019, 0.0117], ["C", 0.6651, 0.1631, 0.0152], ["C", 0.8309, 0.4995, 0.0147], ["C", 0.9974, 0.8331, 0.0143], ["C", 0.0003, 0.3381, 0.0109], ["Si", 0.1662, 0.6673, 0.053], ["Si", 0.3332, 0.0009, 0.0532], ["Si", 0.1675, 0.1672, 0.0528], ["Si", 0.3334, 0.5013, 0.054], ["Si", 0.4999, 0.8333, 0.0548], ["Si", 0.4995, 0.3335, 0.0535], ["Si", 0.666, 0.667, 0.0536], ["Si", 0.8335, 0.0004, 0.0532], ["Si", 0.6664, 0.1654, 0.0546], ["Si", 0.8334, 0.5, 0.0544], ["Si", 0.9997, 0.8333, 0.0541], ["Si", 0.0002, 0.3347, 0.0529], ["C", 0.1667, 0.5, 0.0671], ["C", 0.3333, 0.8333, 0.0671], ["C", 0.1667, 1.0, 0.0671], ["C", 0.3333, 0.3333, 0.0671], ["C", 0.5, 0.6667, 0.0671], ["C", 0.5, 0.1667, 0.0671], ["C", 0.6667, 0.5, 0.0671], ["C", 0.8333, 0.8333, 0.0671], ["C", 0.6667, 1.0, 0.0671], ["C", 0.8333, 0.3333, 0.0671], ["C", 0.0, 0.6667, 0.0671], ["C", 0.0, 0.1667, 0.0671], ["Si", 0.1667, 0.5, 0.1076], ["Si", 0.3333, 0.8333, 0.1076], ["Si", 0.1667, 1.0, 0.1076], ["Si", 0.3333, 0.3333, 0.1076], ["Si", 0.5, 0.6667, 0.1076], ["Si", 0.5, 0.1667, 0.1076], ["Si", 0.6667, 0.5, 0.1076], ["Si", 0.8333, 0.8333, 0.1076], ["Si", 0.6667, 1.0, 0.1076], ["Si", 0.8333, 0.3333, 0.1076], ["Si", 0.0, 0.6667, 0.1076], ["Si", 0.0, 0.1667, 0.1076], ["C", 0.1667, 0.6667, 0.1211], ["C", 0.3333, 0.0, 0.1211], ["C", 0.1667, 0.1667, 0.1211], ["C", 0.3333, 0.5, 0.1211], ["C", 0.5, 0.8333, 0.1211], ["C", 0.5, 0.3333, 0.1211], ["C", 0.6667, 0.6667, 0.1211], ["C", 0.8333, 0.0, 0.1211], ["C", 0.6667, 0.1667, 0.1211], ["C", 0.8333, 0.5, 0.1211], ["C", 0.0, 0.8333, 0.1211], ["C", 0.0, 0.3333, 0.1211], ["Si", 0.1667, 0.6667, 0.1614], ["Si", 0.3333, 0.0, 0.1614], ["Si", 0.1667, 0.1667, 0.1614], ["Si", 0.3333, 0.5, 0.1614], ["Si", 0.5, 0.8333, 0.1614], ["Si", 0.5, 0.3333, 0.1614], ["Si", 0.6667, 0.6667, 0.1614], ["Si", 0.8333, 0.0, 0.1614], ["Si", 0.6667, 0.1667, 0.1614], ["Si", 0.8333, 0.5, 0.1614], ["Si", 0.0, 0.8333, 0.1614], ["Si", 0.0, 0.3333, 0.1614], ["C", 1.0, 0.5, 0.1748], ["C", 0.1667, 0.8333, 0.1748], ["C", 0.0, 0.0, 0.1748], ["C", 0.1667, 0.3333, 0.1748], ["C", 0.3333, 0.6667, 0.1748], ["C", 0.3333, 0.1667, 0.1748], ["C", 0.5, 0.5, 0.1748], ["C", 0.6667, 0.8333, 0.1748], ["C", 0.5, 1.0, 0.1748], ["C", 0.6667, 0.3333, 0.1748], ["C", 0.8333, 0.6667, 0.1748], ["C", 0.8333, 0.1667, 0.1748], ["Si", 1.0, 0.5, 0.2152], ["Si", 0.1667, 0.8333, 0.2152], ["Si", 0.0, 0.0, 0.2152], ["Si", 0.1667, 0.3333, 0.2152], ["Si", 0.3333, 0.6667, 0.2152], ["Si", 0.3333, 0.1667, 0.2152], ["Si", 0.5, 0.5, 0.2152], ["Si", 0.6667, 0.8333, 0.2152], ["Si", 0.5, 1.0, 0.2152], ["Si", 0.6667, 0.3333, 0.2152], ["Si", 0.8333, 0.6667, 0.2152], ["Si", 0.8333, 0.1667, 0.2152], ["C", 0.1667, 0.6667, 0.2287], ["C", 0.3333, 0.0, 0.2287], ["C", 0.1667, 0.1667, 0.2287], ["C", 0.3333, 0.5, 0.2287], ["C", 0.5, 0.8333, 0.2287], ["C", 0.5, 0.3333, 0.2287], ["C", 0.6667, 0.6667, 0.2287], ["C", 0.8333, 0.0, 0.2287], ["C", 0.6667, 0.1667, 0.2287], ["C", 0.8333, 0.5, 0.2287], ["C", 0.0, 0.8333, 0.2287], ["C", 0.0, 0.3333, 0.2287], ["H", 0.1667, 0.6667, 0.2516], ["H", 0.3333, 0.0, 0.2516], ["H", 0.1667, 0.1667, 0.2516], ["H", 0.3333, 0.5, 0.2516], ["H", 0.5, 0.8333, 0.2516], ["H", 0.5, 0.3333, 0.2516], ["H", 0.6667, 0.6667, 0.2516], ["H", 0.8333, 0.0, 0.2516], ["H", 0.6667, 0.1667, 0.2516], ["H", 0.8333, 0.5, 0.2516], ["H", 0.0, 0.8333, 0.2516], ["H", 0.0, 0.3333, 0.2516], ["O", 0.6689, 0.4126, 0.8208], ["O", 0.9618, 0.5184, 0.9635], ["O", 0.9878, 0.8204, 0.7426], ["O", 0.2883, 0.2258, 0.9165], ["O", 0.6813, 0.9308, 0.7453], ["O", 0.8479, 0.5565, 0.7468], ["O", 0.3094, 0.1506, 0.8222], ["B", 0.0102, 0.4811, 0.6785], ["B", 0.2429, 0.8652, 0.8063], ["O", 0.5378, 0.3962, 0.7143], ["B", 0.338, 0.4521, 0.9511], ["O", 0.5343, 0.3179, 0.9237], ["B", 0.7372, 0.2313, 0.9523], ["O", 0.0774, 0.3719, 0.846], ["O", 0.3523, 0.0057, 0.7132], ["O", 0.8424, 0.1667, 0.6217], ["B", 0.9547, 0.0457, 0.8903], ["O", 0.0055, 0.2475, 0.7784], ["O", 0.2008, 0.9532, 0.7897], ["B", 0.5665, 0.6613, 0.8557], ["B", 0.4414, 0.0354, 0.8829], ["B", 0.5765, 0.3539, 0.6895], ["B", 0.2271, 0.8727, 0.6474], ["B", 0.0279, 0.7096, 0.6685], ["O", 0.6198, 0.8002, 0.6188], ["Ca", 0.4656, 0.4189, 0.8111], ["O", 0.7179, 0.2472, 0.9242], ["Ca", 0.359, 0.487, 0.6563], ["O", 0.7866, 0.498, 0.927], ["O", 0.9483, 0.3656, 0.6959], ["O", 0.2509, 0.4238, 0.7329], ["O", 0.1972, 0.29, 0.6862], ["O", 0.1763, 0.7665, 0.6673], ["O", 0.1859, 0.84, 0.619], ["B", 0.9537, 0.5165, 0.7475], ["B", 0.8663, 0.6936, 0.7433], ["B", 0.0582, 0.8958, 0.9506], ["B", 0.7925, 0.467, 0.8353], ["B", 0.9771, 0.6367, 0.8669], ["O", 0.5152, 0.9599, 0.8787], ["O", 0.507, 0.8455, 0.9251], ["O", 0.5485, 0.4801, 0.7616], ["Ca", 0.6833, 0.8775, 0.6996], ["O", 0.401, 0.0034, 0.9115], ["O", 0.0473, 0.5585, 0.8654], ["B", 0.546, 0.8248, 0.7522], ["B", 0.6053, 0.6227, 0.7552], ["O", 0.413, 0.1186, 0.8648], ["B", 0.5444, 0.3678, 0.7436], ["O", 0.8495, 0.9843, 0.9085], ["O", 0.6191, 0.6906, 0.8802], ["O", 0.5139, 0.482, 0.6192], ["O", 0.6456, 0.0548, 0.8082], ["B", 0.1006, 0.2959, 0.8674], ["B", 0.1449, 0.5519, 0.6337], ["B", 0.4498, 0.993, 0.7013], ["O", 0.4184, 0.8133, 0.7468], ["O", 0.005, 0.9749, 0.9644], ["O", 0.47, 0.5006, 0.9649], ["O", 0.3656, 0.7059, 0.9659], ["Ca", 0.6924, 0.2651, 0.789], ["O", 0.3594, 0.1817, 0.9621], ["O", 0.2258, 0.7478, 0.7944], ["O", 0.6484, 0.3537, 0.6218], ["B", 0.1398, 0.2652, 0.7875], ["O", 0.9825, 0.8022, 0.6608], ["B", 0.2166, 0.0801, 0.7994], ["O", 0.4916, 0.0412, 0.6193], ["O", 0.5409, 0.9725, 0.6872], ["O", 0.283, 0.6279, 0.6215], ["B", 0.0017, 0.4426, 0.8474], ["O", 0.1776, 0.3304, 0.6215], ["B", 0.9111, 0.2263, 0.7032], ["O", 0.5467, 0.707, 0.6656], ["B", 0.4786, 0.9271, 0.9078], ["B", 0.6495, 0.7778, 0.6463], ["B", 0.2867, 0.3447, 0.9052], ["O", 0.7374, 0.7036, 0.7415], ["O", 0.8815, 0.4048, 0.8301], ["O", 0.2058, 0.3717, 0.9647], ["O", 0.8121, 0.1735, 0.9646], ["O", 0.6294, 0.8321, 0.966], ["O", 0.3393, 0.4669, 0.9221], ["B", 0.034, 0.8697, 0.8947], ["B", 0.5731, 0.4131, 0.6355], ["O", 0.3506, 0.165, 0.6177], ["Ca", 0.0179, 0.1488, 0.6504], ["O", 0.0921, 0.5962, 0.7418], ["O", 0.5129, 0.6239, 0.831], ["O", 0.8439, 0.5832, 0.8538], ["O", 0.8326, 0.6957, 0.6201], ["B", 0.7199, 0.9929, 0.8091], ["O", 0.5372, 0.2563, 0.7568], ["O", 0.0408, 0.9848, 0.8812], ["O", 0.2378, 0.3484, 0.8785], ["O", 0.1297, 0.5047, 0.6617], ["O", 0.7947, 0.8487, 0.6545], ["O", 0.0466, 0.7674, 0.8795], ["O", 0.0134, 0.8463, 0.9238], ["O", 0.1356, 0.1302, 0.7863], ["O", 0.8303, 0.6488, 0.9661], ["B", 0.4956, 0.84, 0.9561], ["O", 0.5391, 0.408, 0.6636], ["O", 0.5299, 0.6883, 0.7633], ["O", 0.8939, 0.3683, 0.7566], ["O", 0.7989, 0.9366, 0.8067], ["O", 0.941, 0.2011, 0.7307], ["O", 0.949, 0.5679, 0.677], ["O", 0.2997, 0.9246, 0.8327], ["B", 0.3922, 0.0775, 0.6303], ["Ca", 0.7008, 0.7752, 0.9231], ["B", 0.675, 0.3529, 0.9263], ["B", 0.8973, 0.82, 0.6392], ["B", 0.3406, 0.0625, 0.8401], ["Ca", 0.6874, 0.1567, 0.6564], ["O", 0.1456, 0.8538, 0.9646], ["B", 0.3967, 0.2368, 0.9345], ["Ca", 0.2185, 0.8437, 0.7465], ["O", 0.8511, 0.1174, 0.6844], ["O", 0.5028, 0.9718, 0.967], ["Ca", 0.8957, 0.9627, 0.7634], ["O", 0.9922, 0.963, 0.6212], ["O", 0.3259, 0.0108, 0.6549], ["O", 0.0199, 0.5151, 0.6193], ["O", 0.6388, 0.277, 0.686], ["B", 0.2231, 0.3513, 0.7106], ["B", 0.9537, 0.2808, 0.7549], ["O", 0.2525, 0.388, 0.7943], ["B", 0.864, 0.5544, 0.9518], ["O", 0.6788, 0.3041, 0.9683], ["O", 0.9852, 0.172, 0.8756], ["Ca", 0.2741, 0.5908, 0.7704]]}, "structure_after_r2scan": {"lattice_angstrom": [[9.228, 5.328, 0.0], [-9.228, 5.328, 0.0], [0.0, 0.0, 46.791]], "sites_fractional": [["Si", 0.0015, 0.5008, 0.5846], ["Si", 0.1698, 0.8339, 0.5845], ["Si", 0.998, 0.9909, 0.5868], ["Si", 0.1684, 0.3312, 0.5874], ["Si", 0.3257, 0.6609, 0.5863], ["Si", 0.3343, 0.1666, 0.5832], ["Si", 0.5032, 0.4979, 0.5842], ["Si", 0.6604, 0.8287, 0.5856], ["Si", 0.5007, 0.007, 0.5845], ["Si", 0.6654, 0.3373, 0.586], ["Si", 0.8347, 0.6724, 0.5859], ["Si", 0.8371, 0.1663, 0.5879], ["C", 0.1665, 0.6667, 0.5713], ["C", 0.3336, 0.0003, 0.5707], ["C", 0.1639, 0.1629, 0.5732], ["C", 0.3354, 0.4997, 0.5731], ["C", 0.4946, 0.8336, 0.5737], ["C", 0.5002, 0.3325, 0.5707], ["C", 0.6664, 0.6664, 0.5716], ["C", 0.8319, 0.9964, 0.5736], ["C", 0.671, 0.1712, 0.5734], ["C", 0.8334, 0.5023, 0.5736], ["C", 0.0026, 0.8318, 0.5717], ["C", 0.0018, 0.333, 0.5729], ["Si", 0.1669, 0.6668, 0.5315], ["Si", 0.3331, 0.9997, 0.5311], ["Si", 0.1653, 0.1656, 0.5323], ["Si", 0.3335, 0.5, 0.5322], ["Si", 0.4983, 0.8331, 0.5323], ["Si", 0.5003, 0.3331, 0.5311], ["Si", 0.6668, 0.6668, 0.5317], ["Si", 0.8332, 0.9993, 0.5327], ["Si", 0.6681, 0.1681, 0.5323], ["Si", 0.8332, 0.5003, 0.5323], ["Si", 0.0004, 0.8331, 0.5317], ["Si", 0.0003, 0.3327, 0.5324], ["C", 0.1667, 0.5, 0.5185], ["C", 0.3333, 0.8333, 0.5185], ["C", 0.1667, 1.0, 0.5185], ["C", 0.3333, 0.3333, 0.5185], ["C", 0.5, 0.6667, 0.5185], ["C", 0.5, 0.1667, 0.5185], ["C", 0.6667, 0.5, 0.5185], ["C", 0.8333, 0.8333, 0.5185], ["C", 0.6667, 1.0, 0.5185], ["C", 0.8333, 0.3333, 0.5185], ["C", 0.0, 0.6667, 0.5185], ["C", 0.0, 0.1667, 0.5185], ["Si", 0.1667, 0.5, 0.4781], ["Si", 0.3333, 0.8333, 0.4781], ["Si", 0.1667, 1.0, 0.4781], ["Si", 0.3333, 0.3333, 0.4781], ["Si", 0.5, 0.6667, 0.4781], ["Si", 0.5, 0.1667, 0.4781], ["Si", 0.6667, 0.5, 0.4781], ["Si", 0.8333, 0.8333, 0.4781], ["Si", 0.6667, 1.0, 0.4781], ["Si", 0.8333, 0.3333, 0.4781], ["Si", 0.0, 0.6667, 0.4781], ["Si", 0.0, 0.1667, 0.4781], ["C", 0.1667, 0.6667, 0.4646], ["C", 0.3333, 0.0, 0.4646], ["C", 0.1667, 0.1667, 0.4646], ["C", 0.3333, 0.5, 0.4646], ["C", 0.5, 0.8333, 0.4646], ["C", 0.5, 0.3333, 0.4646], ["C", 0.6667, 0.6667, 0.4646], ["C", 0.8333, 0.0, 0.4646], ["C", 0.6667, 0.1667, 0.4646], ["C", 0.8333, 0.5, 0.4646], ["C", 0.0, 0.8333, 0.4646], ["C", 0.0, 0.3333, 0.4646], ["Si", 0.1667, 0.6667, 0.4242], ["Si", 0.3333, 0.0, 0.4242], ["Si", 0.1667, 0.1667, 0.4242], ["Si", 0.3333, 0.5, 0.4242], ["Si", 0.5, 0.8333, 0.4242], ["Si", 0.5, 0.3333, 0.4242], ["Si", 0.6667, 0.6667, 0.4242], ["Si", 0.8333, 0.0, 0.4242], ["Si", 0.6667, 0.1667, 0.4242], ["Si", 0.8333, 0.5, 0.4242], ["Si", 0.0, 0.8333, 0.4242], ["Si", 0.0, 0.3333, 0.4242], ["C", 1.0, 0.5, 0.4109], ["C", 0.1667, 0.8333, 0.4109], ["C", 0.0, 0.0, 0.4109], ["C", 0.1667, 0.3333, 0.4109], ["C", 0.3333, 0.6667, 0.4109], ["C", 0.3333, 0.1667, 0.4109], ["C", 0.5, 0.5, 0.4109], ["C", 0.6667, 0.8333, 0.4109], ["C", 0.5, 1.0, 0.4109], ["C", 0.6667, 0.3333, 0.4109], ["C", 0.8333, 0.6667, 0.4109], ["C", 0.8333, 0.1667, 0.4109], ["Si", 1.0, 0.5, 0.3704], ["Si", 0.1667, 0.8333, 0.3704], ["Si", 0.0, 0.0, 0.3704], ["Si", 0.1667, 0.3333, 0.3704], ["Si", 0.3333, 0.6667, 0.3704], ["Si", 0.3333, 0.1667, 0.3704], ["Si", 0.5, 0.5, 0.3704], ["Si", 0.6667, 0.8333, 0.3704], ["Si", 0.5, 1.0, 0.3704], ["Si", 0.6667, 0.3333, 0.3704], ["Si", 0.8333, 0.6667, 0.3704], ["Si", 0.8333, 0.1667, 0.3704], ["C", 0.1667, 0.6667, 0.357], ["C", 0.3333, 0.0, 0.357], ["C", 0.1667, 0.1667, 0.357], ["C", 0.3333, 0.5, 0.357], ["C", 0.5, 0.8333, 0.357], ["C", 0.5, 0.3333, 0.357], ["C", 0.6667, 0.6667, 0.357], ["C", 0.8333, 0.0, 0.357], ["C", 0.6667, 0.1667, 0.357], ["C", 0.8333, 0.5, 0.357], ["C", 0.0, 0.8333, 0.357], ["C", 0.0, 0.3333, 0.357], ["H", 0.1667, 0.6667, 0.3341], ["H", 0.3333, 0.0, 0.3341], ["H", 0.1667, 0.1667, 0.3341], ["H", 0.3333, 0.5, 0.3341], ["H", 0.5, 0.8333, 0.3341], ["H", 0.5, 0.3333, 0.3341], ["H", 0.6667, 0.6667, 0.3341], ["H", 0.8333, 0.0, 0.3341], ["H", 0.6667, 0.1667, 0.3341], ["H", 0.8333, 0.5, 0.3341], ["H", 0.0, 0.8333, 0.3341], ["H", 0.0, 0.3333, 0.3341], ["Si", 0.9934, 0.5031, 0.9984], ["Si", 0.1634, 0.8369, 0.9993], ["Si", 0.9984, 0.9946, 0.9995], ["Si", 0.1714, 0.3399, 0.9995], ["Si", 0.338, 0.6736, 0.9998], ["Si", 0.3376, 0.1688, 0.9973], ["Si", 0.495, 0.5005, 0.0002], ["Si", 0.6609, 0.8334, 0.0005], ["Si", 0.4989, 0.9943, 0.0012], ["Si", 0.6657, 0.3261, 0.003], ["Si", 0.8303, 0.6618, 0.0014], ["Si", 0.8294, 0.1658, 0.0001], ["C", 0.1649, 0.6682, 0.0112], ["C", 0.3329, 0.0016, 0.0122], ["C", 0.1672, 0.1669, 0.011], ["C", 0.3327, 0.5039, 0.0144], ["C", 0.4992, 0.8326, 0.016], ["C", 0.4999, 0.3341, 0.0126], ["C", 0.6649, 0.6667, 0.0126], ["C", 0.8339, 0.0001, 0.0121], ["C", 0.6643, 0.1609, 0.0155], ["C", 0.83, 0.497, 0.0149], ["C", 0.9967, 0.8305, 0.0143], ["C", 0.9996, 0.3359, 0.0111], ["Si", 0.1663, 0.6668, 0.0529], ["Si", 0.3331, 0.0005, 0.0532], ["Si", 0.1671, 0.1665, 0.0528], ["Si", 0.3333, 0.5013, 0.054], ["Si", 0.4998, 0.8329, 0.0548], ["Si", 0.4994, 0.3332, 0.0535], ["Si", 0.666, 0.6666, 0.0535], ["Si", 0.8334, 0.0, 0.0533], ["Si", 0.6661, 0.1649, 0.0547], ["Si", 0.8331, 0.4996, 0.0544], ["Si", 0.9995, 0.8327, 0.054], ["Si", 0.0001, 0.3343, 0.0529], ["C", 0.1667, 0.5, 0.0671], ["C", 0.3333, 0.8333, 0.0671], ["C", 0.1667, 1.0, 0.0671], ["C", 0.3333, 0.3333, 0.0671], ["C", 0.5, 0.6667, 0.0671], ["C", 0.5, 0.1667, 0.0671], ["C", 0.6667, 0.5, 0.0671], ["C", 0.8333, 0.8333, 0.0671], ["C", 0.6667, 1.0, 0.0671], ["C", 0.8333, 0.3333, 0.0671], ["C", 0.0, 0.6667, 0.0671], ["C", 0.0, 0.1667, 0.0671], ["Si", 0.1667, 0.5, 0.1076], ["Si", 0.3333, 0.8333, 0.1076], ["Si", 0.1667, 1.0, 0.1076], ["Si", 0.3333, 0.3333, 0.1076], ["Si", 0.5, 0.6667, 0.1076], ["Si", 0.5, 0.1667, 0.1076], ["Si", 0.6667, 0.5, 0.1076], ["Si", 0.8333, 0.8333, 0.1076], ["Si", 0.6667, 1.0, 0.1076], ["Si", 0.8333, 0.3333, 0.1076], ["Si", 0.0, 0.6667, 0.1076], ["Si", 0.0, 0.1667, 0.1076], ["C", 0.1667, 0.6667, 0.1211], ["C", 0.3333, 0.0, 0.1211], ["C", 0.1667, 0.1667, 0.1211], ["C", 0.3333, 0.5, 0.1211], ["C", 0.5, 0.8333, 0.1211], ["C", 0.5, 0.3333, 0.1211], ["C", 0.6667, 0.6667, 0.1211], ["C", 0.8333, 0.0, 0.1211], ["C", 0.6667, 0.1667, 0.1211], ["C", 0.8333, 0.5, 0.1211], ["C", 0.0, 0.8333, 0.1211], ["C", 0.0, 0.3333, 0.1211], ["Si", 0.1667, 0.6667, 0.1614], ["Si", 0.3333, 0.0, 0.1614], ["Si", 0.1667, 0.1667, 0.1614], ["Si", 0.3333, 0.5, 0.1614], ["Si", 0.5, 0.8333, 0.1614], ["Si", 0.5, 0.3333, 0.1614], ["Si", 0.6667, 0.6667, 0.1614], ["Si", 0.8333, 0.0, 0.1614], ["Si", 0.6667, 0.1667, 0.1614], ["Si", 0.8333, 0.5, 0.1614], ["Si", 0.0, 0.8333, 0.1614], ["Si", 0.0, 0.3333, 0.1614], ["C", 1.0, 0.5, 0.1748], ["C", 0.1667, 0.8333, 0.1748], ["C", 0.0, 0.0, 0.1748], ["C", 0.1667, 0.3333, 0.1748], ["C", 0.3333, 0.6667, 0.1748], ["C", 0.3333, 0.1667, 0.1748], ["C", 0.5, 0.5, 0.1748], ["C", 0.6667, 0.8333, 0.1748], ["C", 0.5, 1.0, 0.1748], ["C", 0.6667, 0.3333, 0.1748], ["C", 0.8333, 0.6667, 0.1748], ["C", 0.8333, 0.1667, 0.1748], ["Si", 1.0, 0.5, 0.2152], ["Si", 0.1667, 0.8333, 0.2152], ["Si", 0.0, 0.0, 0.2152], ["Si", 0.1667, 0.3333, 0.2152], ["Si", 0.3333, 0.6667, 0.2152], ["Si", 0.3333, 0.1667, 0.2152], ["Si", 0.5, 0.5, 0.2152], ["Si", 0.6667, 0.8333, 0.2152], ["Si", 0.5, 1.0, 0.2152], ["Si", 0.6667, 0.3333, 0.2152], ["Si", 0.8333, 0.6667, 0.2152], ["Si", 0.8333, 0.1667, 0.2152], ["C", 0.1667, 0.6667, 0.2287], ["C", 0.3333, 0.0, 0.2287], ["C", 0.1667, 0.1667, 0.2287], ["C", 0.3333, 0.5, 0.2287], ["C", 0.5, 0.8333, 0.2287], ["C", 0.5, 0.3333, 0.2287], ["C", 0.6667, 0.6667, 0.2287], ["C", 0.8333, 0.0, 0.2287], ["C", 0.6667, 0.1667, 0.2287], ["C", 0.8333, 0.5, 0.2287], ["C", 0.0, 0.8333, 0.2287], ["C", 0.0, 0.3333, 0.2287], ["H", 0.1667, 0.6667, 0.2516], ["H", 0.3333, 0.0, 0.2516], ["H", 0.1667, 0.1667, 0.2516], ["H", 0.3333, 0.5, 0.2516], ["H", 0.5, 0.8333, 0.2516], ["H", 0.5, 0.3333, 0.2516], ["H", 0.6667, 0.6667, 0.2516], ["H", 0.8333, 0.0, 0.2516], ["H", 0.6667, 0.1667, 0.2516], ["H", 0.8333, 0.5, 0.2516], ["H", 0.0, 0.8333, 0.2516], ["H", 0.0, 0.3333, 0.2516], ["O", 0.6927, 0.4133, 0.8174], ["O", 0.9585, 0.5104, 0.9638], ["O", 0.9892, 0.8233, 0.7412], ["O", 0.2769, 0.2149, 0.9167], ["O", 0.6916, 0.9325, 0.7473], ["O", 0.853, 0.5594, 0.744], ["O", 0.3258, 0.1559, 0.8206], ["B", 0.0119, 0.4764, 0.6787], ["B", 0.2217, 0.8588, 0.8081], ["O", 0.5407, 0.3899, 0.7139], ["B", 0.3377, 0.4482, 0.9516], ["O", 0.5243, 0.3031, 0.9234], ["B", 0.7304, 0.2219, 0.9531], ["O", 0.0379, 0.2939, 0.8443], ["O", 0.3537, 0.9936, 0.7141], ["O", 0.8431, 0.1635, 0.6223], ["B", 0.0059, 0.0052, 0.8766], ["O", 0.0434, 0.2962, 0.7785], ["O", 0.1762, 0.9478, 0.7924], ["B", 0.6146, 0.6386, 0.8683], ["B", 0.4456, 0.0327, 0.8821], ["B", 0.5753, 0.3451, 0.6889], ["B", 0.2291, 0.8703, 0.6476], ["B", 0.0279, 0.7045, 0.6685], ["O", 0.6206, 0.8005, 0.6194], ["Ca", 0.493, 0.4264, 0.8118], ["O", 0.7065, 0.2321, 0.925], ["Ca", 0.3614, 0.4865, 0.6556], ["O", 0.7778, 0.4829, 0.9279], ["O", 0.9523, 0.3598, 0.696], ["O", 0.2671, 0.4322, 0.7335], ["O", 0.206, 0.2956, 0.6869], ["O", 0.176, 0.7624, 0.6672], ["O", 0.1869, 0.8395, 0.6193], ["B", 0.9582, 0.519, 0.7463], ["B", 0.8692, 0.695, 0.7404], ["B", 0.0506, 0.8854, 0.951], ["B", 0.8077, 0.4501, 0.8339], ["B", 0.9703, 0.5732, 0.8728], ["O", 0.5354, 0.9737, 0.8793], ["O", 0.5198, 0.8531, 0.925], ["O", 0.5602, 0.481, 0.7607], ["Ca", 0.6951, 0.868, 0.7013], ["O", 0.3876, 0.9841, 0.9093], ["O", 0.0297, 0.4852, 0.8697], ["B", 0.5558, 0.8294, 0.7549], ["B", 0.6101, 0.6209, 0.7532], ["O", 0.4225, 0.1196, 0.8638], ["B", 0.5485, 0.364, 0.7432], ["O", 0.9166, 0.0172, 0.894], ["O", 0.6777, 0.686, 0.8917], ["O", 0.5151, 0.4812, 0.6194], ["O", 0.6546, 0.0505, 0.8103], ["B", 0.1086, 0.2471, 0.8623], ["B", 0.1462, 0.5505, 0.6337], ["B", 0.4531, 0.9814, 0.7029], ["O", 0.4296, 0.8258, 0.7538], ["O", 0.9923, 0.9625, 0.9645], ["O", 0.468, 0.4945, 0.9655], ["O", 0.3713, 0.7055, 0.9656], ["Ca", 0.6938, 0.2497, 0.7869], ["O", 0.3541, 0.1763, 0.9622], ["O", 0.2048, 0.742, 0.7958], ["O", 0.6502, 0.353, 0.6217], ["B", 0.1641, 0.2882, 0.7887], ["O", 0.9804, 0.7961, 0.6612], ["B", 0.2167, 0.0859, 0.8005], ["O", 0.4937, 0.039, 0.6196], ["O", 0.5461, 0.9596, 0.69], ["O", 0.2844, 0.6273, 0.6217], ["B", 0.9877, 0.3872, 0.8479], ["O", 0.1778, 0.3302, 0.6217], ["B", 0.92, 0.2233, 0.7045], ["O", 0.5497, 0.7048, 0.6663], ["B", 0.4827, 0.9267, 0.9073], ["B", 0.6512, 0.7767, 0.6468], ["B", 0.2687, 0.3329, 0.9069], ["O", 0.7376, 0.7013, 0.7377], ["O", 0.8871, 0.3793, 0.8281], ["O", 0.2042, 0.3702, 0.9651], ["O", 0.8094, 0.1674, 0.965], ["O", 0.6356, 0.8357, 0.9661], ["O", 0.3369, 0.4582, 0.9226], ["B", 0.0208, 0.8021, 0.8967], ["B", 0.5743, 0.4107, 0.6353], ["O", 0.3518, 0.1624, 0.6184], ["Ca", 0.0216, 0.1501, 0.6507], ["O", 0.0986, 0.5987, 0.742], ["O", 0.5492, 0.5895, 0.845], ["O", 0.8547, 0.5501, 0.8558], ["O", 0.833, 0.6955, 0.6202], ["B", 0.7294, 0.9895, 0.8104], ["O", 0.5358, 0.2513, 0.757], ["O", 0.031, 0.887, 0.8745], ["O", 0.1994, 0.3375, 0.8828], ["O", 0.1317, 0.5025, 0.6617], ["O", 0.7964, 0.8476, 0.655], ["O", 0.0266, 0.6781, 0.8931], ["O", 0.002, 0.8414, 0.924], ["O", 0.1445, 0.1467, 0.7873], ["O", 0.8306, 0.6424, 0.9663], ["B", 0.5008, 0.8397, 0.956], ["O", 0.5408, 0.4043, 0.6635], ["O", 0.5362, 0.6858, 0.7628], ["O", 0.8965, 0.3705, 0.7549], ["O", 0.8079, 0.9328, 0.807], ["O", 0.9577, 0.2069, 0.7323], ["O", 0.9506, 0.5633, 0.6776], ["O", 0.2886, 0.9208, 0.8337], ["B", 0.3945, 0.075, 0.6307], ["Ca", 0.7655, 0.8604, 0.9236], ["B", 0.6656, 0.3404, 0.9266], ["B", 0.8989, 0.8184, 0.6394], ["B", 0.3442, 0.0634, 0.8397], ["Ca", 0.6854, 0.1389, 0.6576], ["O", 0.1437, 0.8517, 0.9646], ["B", 0.3873, 0.2281, 0.9345], ["Ca", 0.2191, 0.845, 0.7487], ["O", 0.8586, 0.1101, 0.6867], ["O", 0.5039, 0.9704, 0.967], ["Ca", 0.9103, 0.9662, 0.7645], ["O", 0.9945, 0.963, 0.6218], ["O", 0.3298, 0.0068, 0.6555], ["O", 0.021, 0.5148, 0.6197], ["O", 0.6314, 0.2625, 0.6851], ["B", 0.2363, 0.3588, 0.7112], ["B", 0.9733, 0.2977, 0.7547], ["O", 0.2806, 0.4045, 0.7972], ["B", 0.8586, 0.5439, 0.9521], ["O", 0.6745, 0.2968, 0.9689], ["O", 0.0909, 0.114, 0.8569], ["Ca", 0.2772, 0.5947, 0.7721]]}, "definitions": "The barrier for holes is the channel's valence edge less the insulator's, and that for electrons is the insulator's conduction edge less the channel's. By our own rule, the glass's valence edge passes over one filled level for every 20 anions, which in oxides usually puts it 0.2 to 0.7 eV under the highest, and with nitrogen can put it further. Its conduction edge passes over up to as many empty levels that are spread over fewer than ten atoms.", "run_times": ["r²SCAN and HSE06 on the channel's crystal (8 atoms): 8 s on 16 vCPUs (Intel Xeon).", "melt, quench and vibrations of the glass with PET-MAD, 6 runs (132 atoms): 2,603 to 2,771 s each on 4 vCPUs (AMD EPYC).", "r²SCAN relaxation of the glass in the DFT code, 6 runs (132 atoms): 469 to 1,040 s each on 16 vCPUs (Intel Xeon).", "levels of the glass in the DFT code, once with HSE06 and twice with dielectric-dependent PBE0, 6 runs (132 atoms): 248 to 482 s each on 16 vCPUs (AMD EPYC, Intel Xeon).", "melt and quench of the insulator on the channel with PET-MAD, 10 runs (300 atoms): 703 to 1,943 s each on 16 vCPUs (AMD EPYC, Intel Xeon).", "r²SCAN relaxation of the stack in the DFT code, 10 runs (396 atoms): 259 to 639 s each on 16 vCPUs (AMD EPYC, Intel Xeon)."]}